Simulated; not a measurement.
{"formula": "Sc3CS2", "space_group": "Immm", "property": "optical response and colour of a metal", "method": {"name": "r²SCAN", "program": "dft", "known_error": "In our tests on 21 metals, its reflectance near 633 nm missed the measured one by 4 percentage points in the median, but by 19 to 28 in copper, TiN and AuAl₂, and in an earlier test by 38 in VN."}, "notes": ["The spectrum is that of independent particles, without local fields or spin–orbit coupling. The free electrons' damping isn't calculated, but taken as 0.1 eV. The transitions between bands are smeared by 0.1 eV, and their lifetimes, which would smooth peaks and dips, are left out.", "A reflectance is a flat surface's at normal incidence, and the colour is that of its mirror reflection in daylight. They and ε are means over polarisations. The film is free-standing and has that mean ε, and the sunlight is AM1.5G. The sphere is far smaller than the wavelength, and a value for a range is a mean over photon energy.", "The lowest plasmon is taken as the first energy at which ε₁ rises through zero with an ε₂ under 2, or under 5 if that zero is sharp. The strongest peak of energy loss can lie far higher."], "structure": {"cell": {"a": 3.489, "b": 5.043, "c": 10.974}, "sites": [["Sc", "2a", 0, 0, 0], ["Sc", "4i", 0, 0, 0.3621], ["C", "2d", 0.5, 0, 0.5], ["S", "4j", 0.5, 0, 0.1725]], "relaxed_in": "r²SCAN", "starting_structure": "a calculated one from the Open Quantum Materials Database"}, "values": {"unscreened_plasma_energy_of_free_electrons_eV": 4.15, "least_unscreened_plasma_energy_over_polarisations_eV": 3.63, "polarisation_of_plasmon_and_onset": "along b", "lowest_plasmon_eV": 1.45, "interband_onset_eV": null, "width_of_clear_window_above_plasmon_eV": 0.28, "reflectance_percent": {"450 nm": 31, "550 nm": 31, "633 nm": 26, "650 nm": 25}, "permittivity_at_633_nm": {"ε1": 8.4, "ε2": 3.7}, "interband_ε2": {"0.5 eV": 8.5, "0.75 eV": 1.1, "1 eV": 0.23, "1.25 eV": 0.15, "1.5 eV": 0.26, "2 eV": 3.8, "3 eV": 7.5, "5 eV": 7.5}, "colour_CIELAB": {"L*": 62, "a*": -5, "b*": -1, "C*": 5}, "sunlight_absorbed_by_an_opaque_piece_percent": 59, "daylight_through_a_10_nm_film_percent": 51, "width_of_hyperbolic_range_eV": 0.18, "absorption_of_a_small_sphere_in_water_um2_per_um3": {"400 to 700 nm": 11, "700 to 1350 nm": 17}, "mean_interband_ε2_from_800_to_2500_nm": 1.1}, "ground_state": {"method": "r²SCAN", "program": "dft", "energy_above_hull_meV_per_atom": 36, "magnetic_order": "none"}, "notes_on_the_results": {"notes": ["The free electrons' plasma energy is 4.15 eV (4.2 along a, 4.6 along b and 3.6 along c). The plasmon is given for light polarised along b, where the crystal conducts best. With the transitions between bands, the lowest plasmon lies at 1.45 eV, where that polarisation's ε₁ rises through zero and ε₂, with the free electrons' part, is 0.89. By axis, the lowest plasmons are: 1.37 eV along a, 1.45 eV along b and 1.16 eV along c.", "Up to 8 eV, the mean ε₂ of the transitions between bands has a local peak of 7.9 at 2.6 eV. For light polarised along b, the ε₂ of the transitions between bands is already over 1 at 0.3 eV, the lowest energy that is looked at, so no onset is given. But it falls under 1 higher up. Counting only energies below 5 eV, it stays there longest from 0.78 eV, and that stretch ends at 1.73 eV. It stays under 1 from the plasmon up to 1.73 eV, which is a clear window of 0.28 eV.", "At 633 nm, depending on the polarisation, it reflects 24% along a, 26% along b and 29% along c, a contrast of 4 points by the unrounded values.", "Between 0.5 and 5 eV, a small sphere of it in water absorbs with its most prominent peak at 1.21 eV, where its cross-section for each volume is 52 μm² per μm³ and ε is −3.3 + 1.1i for the polarisation that absorbs most. The sphere's plasmon needs ε₁ near −3.5 and a small ε₂.", "From 1.21 eV to 1.39 eV the crystal is hyperbolic: ε₁ is negative for one polarisation and positive for another, and in both larger in size than ε₂. The loss matters least at 1.28 eV, where ε is −1.7 + 0.94i along a, −3.5 + 1.2i along b and 2.3 + 0.78i along c. Its lower end is set by the positive ε₁, and just beyond it ε is 0.79 + 0.90i along c. Its upper end is set by the negative ε₁, and just beyond it ε is −0.90 + 0.94i along b.", "The remaining notes are on the crystal's structure and ground state.", "The crystal lies 36 meV per atom above another structure of this formula, one built by analogy with a form of Sc₆C₂OS₃, in space group C2/m."]}, "run_times": {"this_property": ["r²SCAN single point with independent-particle optics (6 atoms, 648 k-points, 45 empty bands): 15 min on 4 vCPUs (AMD EPYC)."]}}